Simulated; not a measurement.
{"formula": "Mg3Pt2Au", "space_group": "P4/mmm", "property": "electron–phonon coupling and superconductivity", "method": {"name": "Harmonic phonons and their coupling to the electrons by linear response in r²SCAN, without spin–orbit coupling, and then the isotropic Eliashberg equations, with an assumed μ* of 0.13, the conventional value (arXiv:cond-mat/9604124), which we take at the phonons' root mean square energy", "program": "dft", "known_error": "In our tests on 39 superconductors it gave 0.3 to 5.5 times the measured transition temperature, and typically 1.3 times, on 20 its λ was typically 1.5 times the value inferred from experiment, and a few metals that hardly superconduct, or don't, got transitions of up to 12 K."}, "notes": ["The mesh of phonons stands for a supercell 12 Å wide. The electrons' smearing of 0.4 eV, with which the phonons were calculated, can hide a weak charge-density wave. For the sums over the Fermi surface, the phonons and their coupling were interpolated onto a much denser mesh.", "With an eighth of the points on the mesh for the Fermi surface, λ comes out within 1%. The full mesh's density of states is within 3% of the converged one. The phonons' own mesh wasn't refined. At q = (0, 0, 0.5), q = (0.5, 0, 0.5) and q = (0.5, 0.5, 0.5) in the reciprocal axes of the cell that is given, where a distortion would double the primitive cell, the phonons are merely interpolated, so an instability there could be missed.", "Spin–orbit coupling is left out, which may matter with Pt and Au.", "A transition temperature of zero means that none was found down to 0.1 K."], "structure": {"cell": {"a": 3.036, "c": 10.49}, "sites": [["Mg", "1a", 0, 0, 0], ["Mg", "2g", 0, 0, 0.3213], ["Pt", "2h", 0.5, 0.5, 0.1622], ["Au", "1d", 0.5, 0.5, 0.5]], "relaxed_in": "r²SCAN", "starting_structure": "a calculated one from the Alexandria database"}, "values": {"electron_phonon_coupling_lambda": 0.22, "lambda_by_the_element_that_moves": {"Mg": 0.04, "Pt": 0.08, "Au": 0.1}, "three_lowest_branches_share_of_lambda_percent": 52, "most_strongly_coupled_share_of_the_zone_that_gives_half_of_lambda_percent": 42, "superconducting_temperature_K": 0.0, "superconducting_temperature_at_other_mu_star_K": {"0.10": 0, "0.16": 0}, "superconducting_temperature_anisotropic_K": 0.0, "sommerfeld_coefficient_with_phonon_enhancement_mJ_per_K2_per_mol_of_formula_units": 4.1, "states_of_both_spins_at_fermi_level_per_eV_per_atom": 0.24, "plasma_energy_eV": 6.7, "root_mean_square_fermi_speed_1e6_m_per_s": 1.08, "coupling_weighted_logarithmic_mean_phonon_energy_meV": 10, "coupling_weighted_root_mean_square_phonon_energy_meV": 16, "lambda_times_mean_square_phonon_energy_meV2": 59, "phonon_energy_below_which_half_of_lambda_lies_meV": 8.5, "highest_phonon_energy_meV": 43}, "ground_state": {"method": "r²SCAN", "program": "dft", "energy_above_hull_meV_per_atom": 9, "magnetic_order": "none"}, "run_times": {"this_property": ["r²SCAN single point, 2 runs (6 atoms): 7 s (128 k-points) and 15 s (864 k-points) on 4 vCPUs (Intel Xeon).", "r²SCAN relaxation (6 atoms, 392 k-points, 7 steps): 22 s on 4 vCPUs (Intel Xeon).", "r²SCAN relaxation (6 atoms, 864 k-points, 5 steps): 15 s on 16 vCPUs (Intel Xeon).", "r²SCAN DFPT electron–phonon coupling with its ground state, Boltzmann resistivity and Eliashberg equations (6 atoms, 432 k-points, 16-point q-mesh, 8,192-point fine k- and q-mesh): 20 min on 60 vCPUs (Intel Xeon).", "Together these used 20 vCPU-hours."]}}